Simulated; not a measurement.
{"formula": "SrSn2As2", "space_group": "R-3m", "property": "Seebeck coefficient against doping and temperature", "of": {"carriers": "holes"}, "method": {"name": "Boltzmann equation at a constant relaxation time, on r²SCAN's bands with spin–orbit coupling and without rVV10", "program": "The DFT code and BoltzTraP2 26.3.1", "known_error": "In our tests on six undoped semimetals at 300 K, it had the wrong sign in four, and missed the measured coefficients by 9 to 177 μV/K. In later tests with the DFT code on ScAs and WSi₂, whose bands overlap by over 1 eV, it had the right signs, and missed their small coefficients by up to 7 μV/K. In our tests on 18 doped crystals with gaps under 1 eV in r²SCAN, it missed 76 measured coefficients by 24 μV/K in the median, and nine in ten by under 100."}, "notes": ["BoltzTraP2 interpolated the bands from 448 k-points that symmetry leaves distinct, and misses further points near the edges by about 1 meV.", "Each mass is that of one parabolic band with as many holes and the same conductivity or Seebeck coefficient. Those are of the holes alone, and count the undoped crystal's own among them.", "The values without an axis are for grains of all orientations side by side.", "While one sign of carrier conducts, the coefficient depends on how the relaxation time changes with energy, and not on its length. The second set of values has scattering in proportion to the density of states, which in doped crystals missed measurements by more, nearly always falling short, and sometimes had the wrong sign.", "Doping only moves the Fermi level in the static crystal's bands, which is crude at 10²¹ per cm³. Phonon drag and polarons are left out, and whether the crystal can be so doped or so heated isn't calculated."], "caution": "Some of these results are doubtful; see the notes after them.", "values": {"net_doping_per_cm3": [1e+18, 1e+19, 1e+20, 1e+21], "seebeck_coefficient_microvolt_per_K": {"300 K": [-74, 110, 84, null], "600 K": [-84, -39, 126, null], "900 K": [-69, -53, 82, null]}, "seebeck_coefficient_with_scattering_by_density_of_states_microvolt_per_K": {"300 K": [50, 102, 43, null], "600 K": [42, 59, 82, null], "900 K": [42, 49, 84, null]}, "seebeck_coefficient_by_axis_microvolt_per_K": {"a": {"300 K": [-119, 93, 87, null], "600 K": [-110, -66, 127, null], "900 K": [-89, -73, 74, null]}, "c": {"300 K": [97, 154, 76, null], "600 K": [35, 69, 124, null], "900 K": [23, 37, 113, null]}}, "conductivity_over_relaxation_time_1e18_per_ohm_m_s": {"300 K": [0.75, 1.0, 7.5, null], "600 K": [3.9, 3.8, 7.9, null], "900 K": [8.8, 8.7, 10, null]}, "conductivity_over_relaxation_time_by_axis_1e18_per_ohm_m_s": {"a": {"300 K": [0.9, 1.1, 8.2, null], "600 K": [4.7, 4.5, 8.8, null], "900 K": [11, 11, 12, null]}, "c": {"300 K": [0.46, 0.87, 6.0, null], "600 K": [2.1, 2.3, 6.0, null], "900 K": [4.7, 4.8, 7.0, null]}}, "undoped_seebeck_coefficient_microvolt_per_K": {"300 K": -105, "600 K": -88, "900 K": -71}, "undoped_seebeck_coefficient_with_scattering_by_density_of_states_microvolt_per_K": {"300 K": 36, "600 K": 40, "900 K": 41}, "undoped_seebeck_coefficient_by_axis_microvolt_per_K": {"a": {"300 K": -148, "600 K": -115, "900 K": -91}, "c": {"300 K": 76, "600 K": 31, "900 K": 21}}, "undoped_conductivity_over_relaxation_time_1e18_per_ohm_m_s": {"300 K": 0.77, "600 K": 3.9, "900 K": 8.8}, "undoped_conductivity_over_relaxation_time_by_axis_1e18_per_ohm_m_s": {"a": {"300 K": 0.93, "600 K": 4.8, "900 K": 11}, "c": {"300 K": 0.44, "600 K": 2.1, "900 K": 4.7}}, "undoped_carriers_of_each_sign_per_cm3": {"300 K": 4e+18, "600 K": 2.2e+19, "900 K": 5.3e+19}, "fermi_level_below_the_valence_band_top_eV": {"300 K": [-0.01, 0.02, 0.15, null], "600 K": [0.01, 0.02, 0.13, null], "900 K": [0.03, 0.03, 0.11, null]}, "conductivity_mass_in_electron_masses": {"300 K": [0.35, 0.35, 0.38, null], "600 K": [0.37, 0.37, 0.38, null], "900 K": [0.38, 0.38, 0.38, null]}, "seebeck_mass_in_electron_masses": {"300 K": [0.45, 0.46, 0.63, null], "600 K": [0.57, 0.58, 0.64, null], "900 K": [0.62, 0.62, 0.64, null]}, "highest_power_factor_over_relaxation_time_1e10_W_per_m_K2_s": {"300 K": 5.5, "600 K": 16, "900 K": 24}, "doping_at_that_power_factor_per_cm3": {"300 K": 2e+20, "600 K": 2e+20, "900 K": 3e+20}, "seebeck_coefficient_at_that_power_factor_microvolt_per_K": {"300 K": 68, "600 K": 100, "900 K": 99}, "with_a_coefficient_of_at_least_100_microvolt_per_K": {"highest_power_factor_over_relaxation_time_1e10_W_per_m_K2_s": {"300 K": 4.7, "900 K": 24}, "doping_at_that_power_factor_per_cm3": {"300 K": 6e+19, "900 K": 3e+20}, "seebeck_coefficient_at_that_power_factor_microvolt_per_K": {"300 K": 101, "900 K": 101}}, "gap_of_these_bands_eV": 0.04}, "structure": {"cell": {"a": 4.225, "c": 26.698}, "sites": [["Sr", "3a", 0, 0, 0], ["Sn", "6c", 0, 0, 0.2088], ["As", "6c", 0, 0, 0.4072]], "relaxed_in": "r²SCAN+rVV10", "starting_structure": "a measured one from the Crystallography Open Database"}, "ground_state": {"method": "r²SCAN+rVV10", "program": "dft", "energy_above_hull_meV_per_atom": 0, "magnetic_order": "none"}, "notes_on_the_results": {"notes": ["The undoped crystal's own electrons and holes change the coefficient by 10 μV/K or more up to 10¹⁹ per cm³ at 300 K, up to 10²⁰ at 600 K and up to 10²⁰ at 900 K, and the second set's often at heavier doping and lower temperature too. Those values, of which some even have their sign reversed, hang on the gap, and on giving electrons and holes the same relaxation time. r²SCAN usually makes a gap too narrow. HSE06 gives these bands a gap of 0.03 eV.", "The bands have a gap of 0.04 eV, against a gap or overlap of under 0.05 eV without spin–orbit coupling. A narrow gap or an overlap can change much with the method, and these results with it.", "Within 0.3 eV of their top, the valence bands have maxima at Γ (one valley).", "If the real crystal has a gap, even HSE06 may leave it too narrow or closed, since the structure was relaxed without one, which can move the bonds that set it.", "The undoped values hang on the gap, and the coefficient above all on the assumption that electrons and holes have the same relaxation time. At 300, 600 and 900 K the two sets disagree even in its sign, so the bands alone don't settle it.", "A null Seebeck coefficient at one doping is where the Fermi level would lie over 0.5 eV beyond the gap, which wasn't calculated.", "The highest power factor is sought among the dopings of 10¹⁷ to 10²¹ per cm³ that give the coefficient the carriers' own sign, and leave the Fermi level within 0.5 eV of the gap. At 300 and 900 K its coefficient is under 100 μV/K in size, so the carriers' own conduction of heat would leave a poor thermoelectric.", "The remaining notes are on the crystal's structure and ground state.", "The ground state's bands, in r²SCAN+rVV10, touch or overlap only slightly, and that functional can close a real gap."]}, "run_times": {"this_property": ["r²SCAN single point, 2 runs (5 atoms): 5 s (100 k-points) and 11 s (722 k-points) on 4 vCPUs (AMD EPYC).", "r²SCAN single point with band energies, 3 runs (5 atoms, 392 k-points): from 10 s (bands at 3 k-points) to 23 s (bands at 180 k-points) on 4 vCPUs, summing to 46 s.", "r²SCAN single point with band energies (5 atoms, 392 k-points, bands at 610 k-points): 13 s on 16 vCPUs (AMD EPYC).", "r²SCAN+SOC single point with band energies, 4 runs (5 atoms, 400 k-points): from 13 s (bands at 42 k-points) to 29 s (bands at 243 k-points) on 16 vCPUs (AMD EPYC), summing to 75 s.", "BoltzTraP2, band interpolation and Boltzmann transport (5 atoms, 5 bands, 448 irreducible k-points): 26 s on 4 vCPUs (AMD EPYC).", "BoltzTraP2, band interpolation and search for valleys (5 atoms, 5 bands, 448 irreducible k-points): 22 s on 4 vCPUs (AMD EPYC).", "Together these used 31 vCPU-minutes."]}}